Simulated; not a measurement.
{"formula": "SrAu6InSb2", "space_group": "Cmcm", "property": "plasma frequency and Fermi velocity", "method": {"name": "r²SCAN", "program": "The DFT code and BoltzTraP2 26.3.1", "known_error": "In our tests on 28 metals, its plasma frequencies missed the measured ones by 13% in the median and were mostly too high, most of all in the magnets Fe and FeSn, at 1.7 and 2.6 times the measured."}, "notes": ["BoltzTraP2 interpolated the bands from 540 irreducible k-points. The sums over the Fermi surface are at 300 K, without spin–orbit coupling. The plasma frequency is Drude's, unscreened. All electrons are taken to have one mean free path λ, which isn't calculated. Correlations that make electrons heavier are left out."], "values": {"plasma_frequency_eV": 3.67, "rms_fermi_velocity_1e5_m_per_s": 7.48, "resistivity_times_mean_free_path_1e-16_ohm_m2": 28.6, "lowest_plasma_frequency_eV": 2.17, "highest_plasma_frequency_eV": 4.96, "resistivity_times_mean_free_path_along_best_axis_1e-16_ohm_m2": 17.1, "resistivity_times_mean_free_path_along_worst_axis_1e-16_ohm_m2": 67.4}, "structure": {"cell": {"a": 12.035, "b": 16.353, "c": 4.798}, "sites": [["Sr", "4c", 0, 0.2186, 0.25], ["Au", "8g", 0.1161, 0.4113, 0.25], ["Au", "8g", 0.1767, 0.7342, 0.25], ["Au", "8g", 0.2528, 0.0758, 0.25], ["In", "4c", 0, 0.6008, 0.25], ["Sb", "8g", 0.1496, 0.8955, 0.25]], "relaxed_in": "r²SCAN", "starting_structure": "a calculated one from the Alexandria database"}, "ground_state": {"method": "r²SCAN", "program": "dft", "energy_above_hull_meV_per_atom": 52, "magnetic_order": "none"}, "notes_on_the_results": {"notes": ["The plasma frequency is 4.96 eV along c, 3.34 along a and 2.17 along b, with a root mean square of 3.67. On their own k-mesh, these sums have 0.22 states per eV and atom at the Fermi level.", "The resistivity times λ is 17.1 × 10⁻¹⁶ Ω m² along c, 31.4 along a and 67.4 along b, with a harmonic mean of 28.6."]}, "run_times": {"this_property": ["r²SCAN single point with band energies, 7 runs (20 atoms, 120 k-points): from 36 s (bands at 80 k-points) to 3.8 min (bands at 540 k-points) on 16 vCPUs (Intel Xeon), summing to 14 min.", "BoltzTraP2, band interpolation and Boltzmann transport, 4 runs (20 atoms): from 3 s (8 bands, 80 irreducible k-points) to 6 s (8 bands, 540 irreducible k-points) on 4 vCPUs (AMD EPYC), summing to 19 s.", "Together these used 3.8 vCPU-hours."]}}